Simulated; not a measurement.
{"formula": "Y3Rh7Zn2", "space_group": "R-3m", "property": "Bader charges", "method": {"name": "r²SCAN, with Bader's analysis of the density", "program": "our DFT code", "known_error": "In our tests on over 100 crystals, our DFT code's and VASP's mean charges of an element differed by 0.01 e in the median, and by about 0.3 e at most, in perchlorates, where our DFT code's match a calculation with all the electrons."}, "notes": ["Sites are numbered by element in the order of the structure's list, and are given only where an element's atoms differ by 0.05 e or more.", "A Bader charge is not an oxidation state: in a salt it's usually smaller, and in an alloy it also counts how the atoms share the space.", "Our own script averages the atoms' charges, and gives any maximum of the density on a bond between two like atoms of a non-metal or metalloid to those atoms.", "Electrons between the atoms, as in an electride, count as an atom's unless the density has a maximum there."], "structure": {"cell": {"a": 5.347, "c": 24.724}, "sites": [["Y", "3a", 0, 0, 0], ["Y", "6c", 0, 0, 0.1404], ["Rh", "3b", 0, 0, 0.5], ["Rh", "18h", 0.1648, 0.8352, 0.2509], ["Zn", "6c", 0, 0, 0.3345]], "relaxed_in": "r²SCAN", "starting_structure": "a calculated one from the Alexandria database"}, "values": {"mean_charges_e": {"Y": 1.72, "Rh": -0.78, "Zn": 0.15}, "charges_of_unlike_sites_e": {"Y1": 1.78, "Y2": 1.69, "Rh1": -0.68, "Rh2": -0.79}, "mean_basin_volumes_Å3": {"Y": 14.9, "Rh": 19.0, "Zn": 13.0}}, "ground_state": {"method": "r²SCAN", "program": "our DFT code", "energy_above_hull_meV_per_atom": 10, "magnetic_order": "none"}, "run_times": {"this_property": ["Our DFT code, r²SCAN single point with Bader charges (12 atoms, 500 k-points): 38 s on 4 vCPUs (AMD EPYC)."]}}